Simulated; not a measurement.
{"formula": "Sr2Cu", "space_group": "Pnma", "property": "orbital make-up of the electronic states", "method": {"name": "r²SCAN+rVV10, with Löwdin's projections of the states", "program": "our DFT code", "known_error": "In our tests on 61 crystals, our DFT code and VASP agreed within 0.05 eV on a centre and 1 point on a share nine times in ten, but another choice of orbitals often changes a share by 10 to 60% of itself, and typically moves a centre by 0.1 eV, or by 0.3 for an early metal's d and 0.7 for a metal's p."}, "notes": ["Our DFT code projects the states on free atoms' orbitals, made orthogonal by Löwdin's method, and our own script averages over energy, so counts and shares are approximate.", "A shell's centre is the mean energy of the middle 80% of its filled states, over all its element's atoms, and its marks are the means around their 10% and 90% points. Its count includes its share of the bonds, so a formally empty shell has one too.", "Energies are from the Fermi level, and states are counted down to −12 eV. A shell may have gaps between its marks, so its centre is a mean and needn't be a level. Weight in a distant band can pull a mark far out, and the centre too.", "Densities of states are of both spins, and are converged to about 5%, except beside narrow peaks and in dips. Those at the Fermi level are averaged over about 0.1 eV, so beside a steep edge they take in its tail.", "The rest of the states lies in shells that aren't named, such as most elements' outer s, or in no orbital, as between the atoms. Most metals' empty p shells aren't projected on, so their neighbours' counts and shares take in part of that weight.", "The empty d shell of Sr is projected on for the shares, and not for the counts.", "The d shell of Sr is wide enough to take in part of the neighbours' states, so its weight at the Fermi level can be too high."], "values": {"filled_shells": {"Cu 3d": {"electrons_per_atom": 9.9, "centre_eV": -2.98, "lower_mark_eV": -3.5, "upper_mark_eV": -2.3}}, "states_at_the_fermi_level_per_eV_per_atom": 0.56, "mean_states_per_eV_per_atom_in_ranges_from_the_fermi_level": {"−1.5 to 0 eV": 0.58, "−0.3 to 0 eV": 0.64, "0 to 0.3 eV": 0.71, "0 to 1.5 eV": 1.04}, "shares_at_the_fermi_level_percent": {"Sr 4d": 69, "Cu 3d": 2, "the rest": 29}, "states_at_the_fermi_level_per_eV_per_atom_of_its_element": {"Sr 4d": 0.58, "Cu 3d": 0.038}}, "structure": {"cell": {"a": 6.851, "b": 4.303, "c": 15.398}, "sites": [["Sr", "4c", 0.148, 0.25, 0.1629], ["Sr", "4c", 0.3415, 0.25, 0.9096], ["Cu", "4c", 0.4184, 0.25, 0.5116]], "relaxed_in": "r²SCAN+rVV10", "starting_structure": "a calculated one from the Alexandria database"}, "ground_state": {"method": "r²SCAN+rVV10", "program": "our DFT code", "energy_above_hull_meV_per_atom": null, "magnetic_order": "antiferromagnetic"}, "notes_on_the_results": {"notes": ["Within 1.5 eV of the Fermi level the density of states, per eV and atom and averaged over about 0.1 eV, is highest (1.39) at +0.80 eV.", "The remaining notes are on the crystal's structure and ground state.", "The spin density's absolute value adds up to 0.72 μB per formula unit, and the moments within atomic spheres, without their signs, to 0.02. Before it's relaxed, this state lies 6.8 meV per atom below the one without spin. Another pattern of the spins is too close in energy to rank, so the pattern is in doubt, and with it the bands near the Fermi level. DFT often gives a metal weak moments that the real one lacks, so this one's may not be real.", "The energy above the hull has no value, since the competing phases weren't searched for spins that no one atom holds, which could lower them too. The crystal's state without spin lies at least 16 meV per atom above the hull, by our list of measured and predicted phases in the same method, and perhaps much more."]}, "run_times": {"this_property": ["Our DFT code, r²SCAN+rVV10 single point with density of states, 2 runs (12 atoms, 120 k-points, 750-point k-mesh for the density of states, spin-polarised): 23 to 25 min each on 4 vCPUs (Intel Xeon).", "Our DFT code, r²SCAN+rVV10 single point with density of states, 2 runs (12 atoms, 120 k-points, 750-point k-mesh for the density of states, spin-polarised): 11 to 18 min each on 16 vCPUs (Intel Xeon).", "Together these used 11 vCPU-hours.", "Of these, the runs added for the analysis of the shells (methods run: r²SCAN+rVV10) used 6.5 vCPU-hours.", "Of these, the runs added for the analysis of the Fermi level (methods run: r²SCAN+rVV10) used 4.4 vCPU-hours.", "A calculation may also rest on runs that weren't added for it."]}}